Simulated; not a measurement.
{"formula": "Ca2Au2InGa3", "space_group": "Cm", "property": "Mössbauer parameters", "of": {"nucleus": "197Au"}, "method": {"name": "r²SCAN", "program": "our DFT code", "known_error": "Those of linear gold(I) were 11 to 38% too small, and those of square-planar gold(III) up to 1.9 mm/s off, most of all where the measured one is near zero."}, "notes": ["Spin–orbit coupling is left out, which can move the gradients at and beside Au and In. In our tests it moved some heavy elements' by next to nothing, and Bi's in Bi₂Se₃ by over half.", "The line was fitted to shifts from −1.47 to +2.45 mm/s, so one outside that range may be further off."], "structure": {"cell": {"a": 10.442, "b": 4.509, "c": 6.995, "beta": 91.2}, "sites": [["Ca", "2a", 0, 0, 0], ["Ca", "2a", 0.1717, 0, 0.5258], ["Au", "2a", 0.2869, 0, 0.006], ["Au", "2a", 0.8776, 0, 0.5388], ["In", "2a", 0.4611, 0, 0.32], ["Ga", "2a", 0.4586, 0, 0.7173], ["Ga", "2a", 0.7075, 0, 0.8293], ["Ga", "2a", 0.7255, 0, 0.2138]], "relaxed_in": "r²SCAN", "starting_structure": "a calculated one from the Open Quantum Materials Database"}, "values": {"sites": {"Au1": {"isomer_shift_mm_per_s": null, "quadrupole_splitting_mm_per_s": -1.01, "Vzz_1e21_V_per_m2": -9.11, "asymmetry": 0.5, "Vzz_axis": "along b"}, "Au2": {"isomer_shift_mm_per_s": null, "quadrupole_splitting_mm_per_s": -0.89, "Vzz_1e21_V_per_m2": -7.74, "asymmetry": 0.7, "Vzz_axis": "along b"}}}, "ground_state": {"method": "r²SCAN", "program": "our DFT code", "energy_above_hull_meV_per_atom": 16, "magnetic_order": "none"}, "repeats": [{"of": "a Mössbauer calculation", "report": ["Where the record gives no value, any figure that this repeat has for it isn't a value either.", "Mössbauer parameters of ¹⁹⁷Au, by VASP in r²SCAN, for the crystal at rest and without moments. Every atom is held where it was in our DFT code's calculation of the quadrupole splitting.", "Au1: quadrupole splitting −1.12 mm/s, from Vzz = −10.2 along b and η = 0.46.", "Au2: quadrupole splitting −0.94 mm/s, from Vzz = −8.34 along b and η = 0.60.", "The isomer shift isn't repeated, since VASP gives no density at a nucleus.", "Vzz is in 10²¹ V/m², and the splitting is for Q = +547 mb.", "Spin–orbit coupling is left out, which can move the gradients at and beside Au and In.", "The number of sites follows from the structure, which the repeat holds, so it isn't checked.", "In our repeats of about 150 crystals, VASP's gradients of over 10²¹ V/m² at Os to Hg differed in size from those of our DFT code by a median 19%, and were the larger four times in five."]}], "notes_on_the_results": {"notes": ["The parameters are for atoms at rest. Velocities are for the γ ray of 77.3 keV. The splitting has the sign of eQVzz, for the ground level's tabulated quadrupole moment Q of +547 mb (Stone, IAEA, INDC(NDS)-0833, 2021). A site's number counts its element's sites in the structure's order.", "At Au1 the isomer shift comes out as +3.64 mm/s.", "At Au2 the isomer shift comes out as +3.70 mm/s.", "By Löwdin's projections in our DFT code, Au1's d orbitals hold 9.55 electrons, and dxy + dx²−y² − (dxz + dyz)/2 − dz² is +0.01, with z along the axis of Vzz; Au2's d orbitals hold 9.56 electrons, and dxy + dx²−y² − (dxz + dyz)/2 − dz² is 0.00, with z along the axis of Vzz. These counts move charge from anions to cations, so they compare only between sites with like neighbours, and to about 0.03 electron. A positive imbalance makes Vzz more positive, but uneven p orbitals, which aren't counted, often outweigh it.", "The isomer shift is against a source in Pt, from the density at the nucleus by a straight line that is fitted to the measured shifts of 12 sites. It misses those by nearly a fifth of their range, so the shift isn't given as a value."]}, "run_times": {"this_property": ["Our DFT code, r²SCAN single point with electric field gradients (8 atoms, 2,560 k-points): 60 s on 16 vCPUs (Intel Xeon).", "Our DFT code, r²SCAN single point with electric field gradients on a coarser k-mesh as a check (8 atoms, 1,296 k-points): 3.3 min on 4 vCPUs (Intel Xeon).", "Our DFT code, r²SCAN single point (8 atoms, 576 k-points): 22 s on 16 vCPUs (AMD EPYC).", "Together these used 35 vCPU-minutes."]}}